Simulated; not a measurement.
{"formula": "Sr2RhCu2", "space_group": "Immm", "property": "electric field gradients and quadrupole couplings", "method": {"name": "r²SCAN", "program": "dft", "known_error": "In our tests on 74 crystals, 83 quadrupole couplings of various elements lay typically 10% from the measured ones, and within 25% four times in five, though small ones can be far off."}, "notes": ["The gradients are for atoms at rest. Vzz is the tensor's principal value of largest size. A coupling is the size of eQVzz/h, for the isotope's tabulated quadrupole moment Q (Stone, IAEA, INDC(NDS)-0833, 2021)."], "caution": "Some of these results are doubtful; see the notes after them.", "values": {"sites": {"Sr": {"Vzz_1e21_V_per_m2": -4.9, "asymmetry": 0.04, "isotope": "87Sr", "quadrupole_coupling_size_MHz": 36.1, "highest_NQR_line_MHz": 6.02}, "Rh": {"Vzz_1e21_V_per_m2": -6.19, "asymmetry": 0.2}, "Cu": {"Vzz_1e21_V_per_m2": 5.89, "asymmetry": 0.01, "Vzz_axis": "along c", "isotope": "63Cu", "quadrupole_coupling_size_MHz": 31.3, "highest_NQR_line_MHz": 15.7}}}, "structure": {"cell": {"a": 4.602, "b": 5.068, "c": 9.459}, "sites": [["Sr", "4i", 0, 0, 0.3123], ["Rh", "2b", 0, 0.5, 0.5], ["Cu", "4g", 0, 0.2422, 0]], "relaxed_in": "r²SCAN", "starting_structure": "a calculated one from the Alexandria database"}, "ground_state": {"method": "r²SCAN", "program": "dft", "energy_above_hull_meV_per_atom": 47, "magnetic_order": "none"}, "notes_on_the_results": {"notes": ["By Löwdin's projections, Cu's d orbitals hold 9.75 electrons, and dxy + dx²−y² − (dxz + dyz)/2 − dz² is −0.02, with z along the axis of Vzz. These counts move charge from anions to cations, so they compare only between sites with like neighbours, and to about 0.03 electron. A positive imbalance makes Vzz more positive, but uneven p orbitals, which aren't counted, often outweigh it.", "At Sr and Rh, a coarser mesh of k-points may change the gradient by up to a quarter, or by 0.04 × 10²¹ V/m² where it is small."]}, "run_times": {"this_property": ["r²SCAN single point with electric field gradients (5 atoms, 3,888 k-points): 21 s on 16 vCPUs (AMD EPYC).", "r²SCAN single point with electric field gradients (5 atoms, 2,000 k-points): 35 s on 4 vCPUs (AMD EPYC).", "r²SCAN single point (5 atoms, 864 k-points): 26 s on 4 vCPUs (AMD EPYC).", "Together these used 9.7 vCPU-minutes."]}}